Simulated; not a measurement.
{"formula": "BaCaRu2O8", "space_group": "R-3", "property": "phonon spectrum", "method": {"name": "harmonic phonons by finite displacements in r²SCAN", "program": "The DFT code for the forces and phonopy 4.13 for the interpolation, with our own scripts for the force constants and sums", "known_error": "In our tests of r²SCAN on magnetic insulators, mostly with a U, the highest optical frequency at Γ, without any longitudinal shift, was typically 1% from the measured one and at worst 35% (17 crystals), and the entropy, which lacks the spins' part, up to 22% too low (4)."}, "notes": ["The force constants are from frozen waves at 4 distinct wavevectors, on a superlattice that is at least 10 Å across.", "The LO–TO splitting is from Born charges and ε∞ found by perturbation theory with PBEsol+U, on the crystal as relaxed in PBEsol+U, with a U of 3.5 eV on Ru, so the longitudinal modes and the highest frequency are less sure than the rest.", "The sums over the modes are given whether or not the crystal survives to each temperature, and leave out anharmonicity, thermal expansion and the spins' part.", "An instability between the calculated wavevectors could be missed, as could a weak one to a uniform strain.", "The Debye temperature is that of a Debye spectrum with the same mean frequency, and can lie far from the usual one, which rests on the sound waves.", "The dispersion's lines are in the reciprocal axes of the conventional cell, and run from Γ up to the wave that doubles the primitive cell. A point with * is interpolated, which is least sure for the lowest branches, and can make a real mode imaginary. At ζ = 0 the longitudinal modes have their shift for that direction.", "Wavevectors q are in the reciprocal axes of the conventional cell.", "The remaining notes are on the crystal's structure and ground state.", "r²SCAN can choose the wrong magnetic order, or give one to a crystal that really has none."], "caution": "The crystal's structure or ground state is in some doubt; see the notes after the results.", "structure": {"cell": {"a": 5.374, "c": 22.233}, "sites": [["Ba", "3a", 0, 0, 0], ["Ca", "3b", 0, 0, 0.5], ["Ru", "6c", 0, 0, 0.2464], ["O", "6c", 0, 0, 0.3262], ["O", "18f", 0.0028, 0.3574, 0.4387]], "relaxed_in": "r²SCAN", "starting_structure": "a calculated one from the Alexandria database"}, "values": {"has_imaginary_modes": false, "highest_frequency_cm-1": 852, "optical_frequencies_at_gamma_cm-1": [57, 57, 98, 98, 99, 99, 103, 108, 151, 167, 167, 193, 193, 194, 227, 238, 238, 270, 270, 309, 321, 321, 326, 332, 332, 771, 771, 776, 780, 780, 798, 842, 852], "frequencies_at_zone_boundary_cm-1": {"q = (0, 1/2, 1)": [15, 41, 53, 70, 76, 85, 89, 105, 110, 122, 131, 132, 141, 146, 187, 189, 190, 233, 234, 268, 271, 273, 276, 301, 326, 332, 344, 353, 769, 770, 789, 791, 806, 839, 845, 846], "q = (1/2, 0, 1/2)": [48, 54, 55, 63, 70, 77, 98, 106, 113, 123, 126, 133, 139, 152, 179, 179, 204, 228, 248, 260, 260, 276, 279, 298, 318, 333, 341, 360, 772, 777, 786, 789, 812, 834, 845, 846], "q = (0, 0, 3/2)": [50, 50, 58, 58, 63, 72, 72, 76, 121, 121, 122, 146, 146, 171, 198, 201, 201, 234, 248, 248, 261, 261, 318, 319, 319, 334, 334, 384, 772, 772, 779, 779, 799, 814, 845, 850]}, "dispersion_cm-1": {"(ζ, 0, 0)": {"ζ = 0": [0, 0, 0, 57, 76, 98, 98, 99, 103, 108, 109, 151, 167, 167, 193, 194, 224, 227, 238, 244, 270, 270, 309, 321, 321, 326, 332, 357, 771, 776, 780, 780, 798, 834, 842, 852], "ζ = 3/4*": [27, 34, 46, 68, 83, 90, 92, 99, 105, 117, 123, 134, 158, 160, 177, 192, 202, 231, 249, 260, 260, 271, 298, 303, 321, 334, 340, 363, 768, 778, 782, 789, 798, 832, 845, 848], "ζ = 3/2": [15, 41, 53, 70, 76, 85, 89, 105, 110, 122, 131, 132, 141, 146, 187, 189, 190, 233, 234, 268, 271, 273, 276, 301, 326, 332, 344, 353, 769, 770, 789, 791, 806, 839, 845, 846]}, "(ζ, ζ, 0)": {"ζ = 0": [0, 0, 0, 57, 76, 98, 98, 99, 103, 108, 109, 151, 167, 167, 193, 194, 224, 227, 238, 244, 270, 270, 309, 321, 321, 326, 332, 357, 771, 776, 780, 780, 798, 834, 842, 852], "ζ = 1/3*": [35, 38, 63, 65, 77, 82, 90, 94, 104, 128, 129, 139, 141, 149, 156, 194, 211, 223, 251, 255, 271, 277, 280, 282, 328, 337, 339, 354, 767, 772, 789, 806, 811, 825, 846, 846], "ζ = 1/2": [15, 41, 53, 70, 76, 85, 89, 105, 110, 122, 131, 132, 141, 146, 187, 189, 190, 233, 234, 268, 271, 273, 276, 301, 326, 332, 344, 353, 769, 770, 789, 791, 806, 839, 845, 846]}, "(0, 0, ζ)": {"ζ = 0": [0, 0, 0, 57, 57, 98, 98, 99, 99, 103, 119, 162, 167, 167, 193, 193, 204, 227, 238, 238, 270, 270, 321, 321, 326, 332, 332, 376, 771, 771, 780, 780, 798, 808, 844, 852], "ζ = 3/4*": [29, 29, 37, 61, 61, 82, 82, 93, 113, 113, 121, 157, 157, 167, 198, 198, 200, 232, 242, 242, 267, 267, 320, 320, 322, 333, 333, 380, 771, 771, 780, 780, 799, 811, 845, 851], "ζ = 3/2": [50, 50, 58, 58, 63, 72, 72, 76, 121, 121, 122, 146, 146, 171, 198, 201, 201, 234, 248, 248, 261, 261, 318, 319, 319, 334, 334, 384, 772, 772, 779, 779, 799, 814, 845, 850]}}, "density_of_states": {"bin_width_cm-1": 50, "percent_of_modes": [6, 15, 15, 9, 7, 13, 10, 3, 0, 0, 0, 0, 0, 0, 0, 12, 10, 0]}, "mean_frequency_cm-1": 321, "mean_frequency_by_element_cm-1": {"Ba": 71, "Ca": 204, "Ru": 230, "O": 390}, "debye_temperature_of_the_mean_frequency_K": 617, "widest_gap_cm-1": 381, "branch_groups": [{"branches": 28, "range_cm-1": [0, 384], "kinetic_energy_percent": {"O": 61, "Ru": 18, "Ba": 11, "Ca": 11}}, {"branches": 8, "range_cm-1": [765, 852], "kinetic_energy_percent": {"O": 88, "Ru": 12}}], "zero_point_energy_meV_per_atom": 59.8, "vibrational_free_energy_meV_per_atom": {"50 K": 59, "100 K": 56, "200 K": 40, "298 K": 17, "600 K": -93, "1000 K": -294}, "vibrational_entropy_J_per_K_mol_atoms": {"50 K": 3.7, "100 K": 9.6, "200 K": 19.6, "298 K": 26.9, "600 K": 42.0, "1000 K": 54.1}, "isochoric_heat_capacity_J_per_K_mol_atoms": {"50 K": 5.9, "100 K": 11.5, "200 K": 17.0, "298 K": 19.7, "600 K": 23.1, "1000 K": 24.2}, "isochoric_specific_heat_at_298_K_J_per_g_K": 0.466, "mean_on_site_force_constant_N_per_m": {"Ba": 55, "Ca": 118, "Ru": 707, "O": 218}, "rms_displacement_along_one_axis_at_298_K_Å": {"Ba": 0.145, "Ca": 0.124, "Ru": 0.114, "O": 0.141}, "rms_displacement_along_one_axis_at_0_K_Å": {"Ba": 0.047, "Ca": 0.054, "Ru": 0.041, "O": 0.07}, "rms_displacement_by_axis_at_298_K_Å": {"Ba": {"c": 0.111, "perpendicular to c": 0.16}, "Ca": {"c": 0.128, "perpendicular to c": 0.122}, "Ru": {"c": 0.132, "perpendicular to c": 0.104}, "O": {"c": 0.145, "perpendicular to c": 0.139}}}, "ground_state": {"method": "r²SCAN", "program": "dft", "energy_above_hull_meV_per_atom": 86, "magnetic_order": "antiferromagnetic"}, "notes_on_the_results": {"notes": ["The optical frequencies at Γ are without the shift of the longitudinal modes, which takes none above the highest.", "The zone's boundary is listed only where a wave doubles the cell. The softest mode there has 45% of its kinetic energy on Ba, 34% on Ru and 12% on O. Ba moves furthest.", "The forces are those of its calculated antiferromagnetic order at 0 K.", "The remaining notes are on the crystal's structure and ground state.", "Without a U, the gap in r²SCAN of a compound with moments on an open d shell can be several times too narrow.", "The ground state leaves out spin–orbit coupling, which is strong on Ru, and can change or remove the moments, and with them the order and any gap."]}, "run_times": {"this_property": ["r²SCAN single point, 60 runs (spin-polarised): from 14 s (24 atoms, 100 k-points) to 3.4 min (48 atoms, 50 k-points) on 16 vCPUs, summing to 71 min.", "PBEsol+U single point, 4 runs (24 atoms, spin-polarised): from 7 s (16 k-points, light settings) to 14 s (49 k-points) on 4 vCPUs (Intel Xeon), summing to 42 s.", "PBEsol+U single point (24 atoms, 98 k-points, spin-polarised): 10 s on 16 vCPUs (Intel Xeon).", "PBEsol+U search for the lowest filling of the orbitals, 2 runs (24 atoms, 16 k-points, spin-polarised, light settings): 7 to 8 s each on 4 vCPUs (Intel Xeon).", "PBEsol+U relaxation (24 atoms, 49 k-points, spin-polarised, 7 steps): 17 s on 16 vCPUs (Intel Xeon).", "PBEsol+U single point with band energies, 3 runs (24 atoms, 98 k-points, spin-polarised): from 23 s (bands at 19 k-points) to 32 s (bands at 42 k-points) on 16 vCPUs, summing to 80 s.", "PBEsol+U DFPT permittivity and Born charges with their ground state (24 atoms, 98 k-points, further k-points of its own for the field's response, spin-polarised): 84 s on 16 vCPUs (Intel Xeon).", "phonopy, phonon spectrum and thermal properties from given force constants (12 atoms): 4 s on 4 vCPUs (AMD EPYC).", "phonopy, phonon density of states from given force constants (12 atoms): 3 s on 4 vCPUs (AMD EPYC).", "phonopy, phonon dispersion from given force constants (12 atoms): 1 s on 4 vCPUs (AMD EPYC).", "Together these used 20 vCPU-hours."]}}